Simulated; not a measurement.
{"formula": "Bi2MnFeO6", "space_group": "P1", "property": "relaxed structure and formation energy", "method": {"name": "r²SCAN+U (U = 1.7 eV on Mn and 2.5 eV on Fe)", "program": "dft", "known_error": "On oxides and halides with a U in our tests, it missed measured formation enthalpies by 0.03 eV per atom and volumes by 1% on average. Its competing phases and elements may have used any of our builds. Put on one zero, their energies agreed within 0.13 meV per atom in nine of ten, but about one magnetic run in fifty ended in another state."}, "notes": ["A learned potential took the relaxation's first steps, and DFT finished it. No distortion of lower symmetry was looked for, except any that an order of spins or orbitals brings, so the crystal may be unstable against one.", "The values with spin–orbit coupling rest on a further run, with no atom moved and the spins started along c. All the others leave it out. In our tests on four compounds of Pb, formation energies lay 0.12 eV per atom below measured enthalpies on average without the coupling, and 0.03 below with it.", "The hull is built from a list of measured and predicted phases of these elements, in the same method. Most of those were relaxed by a learned potential and then loosely by DFT, which in a few left the potential's cell as it was.", "The energies of the metals with a U, and of O₂, F₂ and Cl₂, each have a shift that is fitted to measured formation enthalpies.", "A label such as Bi1 counts that element's sites, in the structure's order.", "The formation energy is relative to rhombohedral Bi, Mn's fitted energy, Fe's fitted energy and O₂'s fitted energy.", "Our list of phases has no other structure of this formula, so none was compared.", "Its gap is called direct or indirect in the zone of the magnetic cell, which is twice as large as the crystal's primitive cell and folds its bands.", "In our tests on oxides, the gap in r²SCAN with a U missed measured ones by 0.5 eV on average, and was about as often too wide as too narrow.", "r²SCAN+U can choose the wrong magnetic order, or give one to a crystal that really has none.", "With a U, an order of the d orbitals can distort a crystal far more than it really does."], "caution": "Some of these results are doubtful; see the notes after them.", "values": {"formation_energy_eV_per_atom": -1.595, "energy_above_hull_meV_per_atom": 29, "band_gap_eV": 1.46, "gap_is_direct": false, "least_direct_gap_eV": 1.6, "density_g_per_cm3": 8.24, "volume_Å3_per_atom": 12.59, "magnetic_order": "antiferromagnetic", "kind_of_order_is_decided_in_this_method": false, "net_moment_μB_per_formula_unit": 0.0, "formation_energy_with_spin_orbit_eV_per_atom": -1.502, "band_gap_with_spin_orbit_eV": 1.43, "dimensions_of_bonding": 3, "is_polar": true, "nearest_neighbours_Å": {"Mn–O": 1.91, "Fe–O": 1.94, "Bi–O": 2.22}, "neighbours": {"Bi1 and Bi2": "6 O at 2.22 to 2.74 Å [more O from 3.11 Å]", "Mn": "6 O at 1.91 to 2.33 Å [MnO₆ octahedron, uneven bonds, angles 80 to 101°]", "Fe": "6 O at 1.94 to 2.16 Å [FeO₆ octahedron, uneven bonds, angles 78 to 102°]", "O1 and O6": "1 Mn at 1.91 to 1.96 Å, 1 Fe at 1.99 to 2.14 Å and 2 Bi (1 at 2.22 and 1 at 2.72 to 2.74 Å)", "O2 and O3": "1 Fe at 1.94 to 2.16 Å, 2 Bi at 2.26 to 2.48 Å and 1 Mn at 2.16 to 2.33 Å", "O4 and O5": "1 Fe at 1.96 to 2.06 Å, 1 Mn at 1.93 to 1.96 Å (Fe–O–Mn 150 to 154°) and 2 Bi at 2.31 to 2.53 Å"}, "shortest_distances_of_other_pairs_Å": {"Bi–Mn": 3.08, "Bi–Fe": 3.08, "Bi–Bi": 3.77, "Mn–Fe": 3.82}, "lowest_mixture_of_other_formulas": [{"formula": "Bi2O3", "space_group": "P2_1/c", "share_of_atoms": 0.417, "formation_energy_eV_per_atom": -1.373, "structure_is_from": "the Materials Project"}, {"formula": "BiMn2O5", "space_group": "Pbam", "share_of_atoms": 0.267, "formation_energy_eV_per_atom": -1.814, "structure_is_from": "the Materials Project"}, {"formula": "MnFe2O4", "space_group": "Fd-3m", "share_of_atoms": 0.233, "formation_energy_eV_per_atom": -1.826}, {"formula": "Fe2O3", "space_group": "R-3c", "share_of_atoms": 0.083, "formation_energy_eV_per_atom": -1.703, "structure_is_from": "the Materials Project"}], "energy_above_that_mixture_meV_per_atom": 29}, "structure": {"cell": {"a": 5.423, "b": 5.52, "c": 5.657, "alpha": 118.34, "beta": 117.73, "gamma": 90.63}, "sites": [["Bi", "1a", 0, 0, 0], ["Bi", "1a", 0.4735, 0.4887, 0.9839], ["Mn", "1a", 0.7601, 0.3389, 0.5587], ["Fe", "1a", 0.266, 0.8263, 0.5532], ["O", "1a", 0.0568, 0.1544, 0.561], ["O", "1a", 0.0979, 0.6517, 0.1023], ["O", "1a", 0.4394, 0.1134, 0.0545], ["O", "1a", 0.5261, 0.5977, 0.6461], ["O", "1a", 0.6001, 0.1294, 0.6733], ["O", "1a", 0.9528, 0.641, 0.557]], "relaxed_in": "r²SCAN+U (U = 1.7 eV on Mn and 2.5 eV on Fe)", "before_relaxation": {"source": "a calculated one from the Alexandria database", "space_group": "R3", "cell": {"a": 5.645, "c": 13.777}, "sites": [["Bi", "3a", 0, 0, 0], ["Bi", "3a", 0, 0, 0.495], ["Mn", "3a", 0, 0, 0.7151], ["Fe", "3a", 0, 0, 0.2236], ["O", "9b", 0.0944, 0.7602, 0.7874], ["O", "9b", 0.1055, 0.367, 0.2909]]}}, "notes_on_the_results": {"notes": ["The crystal's relaxation began in space group R3 with 10 atoms in the primitive cell, and didn't keep that symmetry.", "Through its 6 O, Bi1 shares a face with 1 Mn, edges with 3 Fe, and corners with 6 Bi (Bi–O–Bi 106 to 119°) and 3 Mn. Through its 6 O, Bi2 shares a face with 1 Fe, edges with 3 Mn, and corners with 6 Bi (Bi–O–Bi 106 to 119°) and 3 Fe. Through its 6 O, Mn shares a face with 1 Bi, edges with 3 Bi, and corners with 3 Bi and 6 Fe. Through its 6 O, Fe shares a face with 1 Bi, edges with 3 Bi, and corners with 3 Bi and 6 Mn.", "The magnetic order is in doubt, since the runs that ranked the orders may have filled the orbitals differently.", "Occupations of the d shells' natural orbitals, out of 1 for each spin, with U = 2.5 eV on Fe and 1.7 eV on Mn: Mn, majority 1.00, 0.99 × 2, 0.97, 0.46 and minority 0.24, 0.15, 0.09, 0.07 × 2; Fe, majority 1.00 × 3, 0.99 × 2 and minority 0.27, 0.23, 0.11, 0.10 × 2.", "The electrons with a U may settle in several states, and this is the lowest that a search found in this cell. The orbitals with a U have less symmetry than the starting structure, and the atoms were free to follow."]}, "run_times": {"relaxation_and_ground_state": ["The learned potential PET-OMat, first guess at the structure, which DFT may not use (10 atoms): 8 s on 4 vCPUs (AMD EPYC).", "r²SCAN+U single point, 19 runs (spin-polarised): from 10 s to 34 s (both of those: 10 atoms, 4×4×4 k-mesh) on 4 vCPUs (AMD EPYC), summing to 7.0 min.", "r²SCAN+U single point, 29 runs (spin-polarised): from 6 s (20 atoms, 40 k-points, light settings) to 2.9 min (40 atoms, 96 k-points) on 16 vCPUs, summing to 12 min.", "r²SCAN+U search for the lowest filling of the orbitals, 3 runs (spin-polarised, light settings): from 16 s (20 atoms, 12 k-points) to 4.0 min (10 atoms, 3×3×3 k-mesh) on 4 vCPUs (AMD EPYC), summing to 4.7 min.", "r²SCAN+U relaxation, 11 runs (spin-polarised): from 17 s (10 atoms, 80 k-points, 8 steps) to 77 s (20 atoms, 72 k-points, 13 steps) on 16 vCPUs (AMD EPYC), summing to 7.9 min.", "r²SCAN+U single point, 3 runs (20 atoms, 108 k-points, spin-polarised, light settings): 13 to 32 s each on 16 vCPUs (AMD EPYC), summing to 62 s.", "r²SCAN+U single point with band energies, 3 runs (20 atoms, spin-polarised): from 11 s (24 k-points, bands at 13 k-points) to 64 s (150 k-points, bands at 143 k-points) on 16 vCPUs (AMD EPYC), summing to 1.9 min.", "r²SCAN+U+SOC single point with band energies (20 atoms, 24 k-points, bands at 13 k-points): 28 s on 16 vCPUs (AMD EPYC).", "Together these used 7.0 vCPU-hours."]}}